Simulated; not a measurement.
{"series": "Core levels of the products of the adsorption of the β-diketones on dried amorphous SiO₂, with strained, exposed Si and 1.4 free OH per nm²", "what_changes": "the end groups", "about": "These values are gathered from the members' own records, and the series may have further members that aren't given here. A pair of members is compared in the methods that have both. The methods disagree on it if two put it in opposite orders, each by more than any stated margin, and it's otherwise too close to tell if one is within that margin. Signs are counted likewise. A percentage is null where the mean size is within the margin. Agreement between methods doesn't show that they're right.", "quantities": [{"quantity": "O 1s binding energy from the clean face's vacuum level, in eV", "methods_and_checks": ["Plane-wave PAW DFT in VASP 6.6.1, as the difference of total energies with and without a core hole, corrected on a surface for the hole's periodic images. Each functional takes the same structure, which r²SCAN+rVV10 in our DFT code relaxed, mostly from a learned potential's proposal. Each element's binding energies are tied to one measured line, so the functionals' agreement on their size shows little, and it's their changes between members that test them. The runs have a frozen core, and on our test molecules r²SCAN's 2p shifts of Al, Si, P and S were on average 6 to 7% larger than all-electron PySCF's, by up to 0.6 eV, and some metals' were off by as large a share or more. A small shift whose initial- and final-state parts nearly cancel can be off by a larger one. A member with unlike atoms of an element gives the sort that its note names. Unless the quantity names an element, that atom can be of another element from one member to the next, as the one that binds comes first. Outside metals each face has its own zero, its vacuum level, so a change of binding energy between faces includes that of their potentials, and spectra wouldn't show it as it stands. Members can differ in their site and coverage, and their own records have the known errors."], "members": [{"member": "Hacac", "note": "1s of O in C5H7O2, bonded to C, and to Si of the surface; the mean of 1 at 538.46 and 1 at 539.17 in r²SCAN; its sort is unchecked against measurements", "r²SCAN": 538.82, "HSE06": 538.8, "PBEsol": 538.83}, {"member": "Hhfac", "note": "1s of O in C5HF6O2, bonded to C, and to Si of the surface; its sort is unchecked against measurements", "r²SCAN": 539.43, "HSE06": 539.4, "PBEsol": 539.4}], "agreement": {"margin": 0.1, "all methods": {"on_each_member's_sign": {"agree": 2, "disagree": 0}, "on_each_pair's_order": {"agree": 1, "disagree": 0}}, "HSE06 against r²SCAN": {"on_each_member's_sign": {"agree": 2, "disagree": 0}, "on_each_pair's_order": {"agree": 1, "disagree": 0}, "mean_difference": -0.025, "mean_absolute_difference_as_percent_of_the_mean_size": 0.0, "mean_absolute_difference_in_changes_between_members_as_percent_of_their_mean_size": 1.6}, "PBEsol against r²SCAN": {"on_each_member's_sign": {"agree": 2, "disagree": 0}, "on_each_pair's_order": {"agree": 1, "disagree": 0}, "mean_difference": -0.01, "mean_absolute_difference_as_percent_of_the_mean_size": 0.0, "mean_absolute_difference_in_changes_between_members_as_percent_of_their_mean_size": 6.6}}}, {"quantity": "shift of the named atom's line from the free molecule's, in eV", "methods_and_checks": ["Plane-wave PAW DFT in VASP 6.6.1, as the difference of total energies with and without a core hole, corrected on a surface for the hole's periodic images. Each functional takes the same structure, which r²SCAN+rVV10 in our DFT code relaxed, mostly from a learned potential's proposal. Each element's binding energies are tied to one measured line, so the functionals' agreement on their size shows little, and it's their changes between members that test them. The runs have a frozen core, and on our test molecules r²SCAN's 2p shifts of Al, Si, P and S were on average 6 to 7% larger than all-electron PySCF's, by up to 0.6 eV, and some metals' were off by as large a share or more. A small shift whose initial- and final-state parts nearly cancel can be off by a larger one. A member with unlike atoms of an element gives the sort that its note names. Unless the quantity names an element, that atom can be of another element from one member to the next, as the one that binds comes first. Outside metals each face has its own zero, its vacuum level, so a change of binding energy between faces includes that of their potentials, and spectra wouldn't show it as it stands. Members can differ in their site and coverage, and their own records have the known errors."], "members": [{"member": "Hacac", "note": "1s of O in C5H7O2, bonded to C, and to Si of the surface; the mean of 1 at 1.25 and 1 at 1.96 in r²SCAN; counted from free Hacac's O bonded to C; its sort is unchecked against measurements", "r²SCAN": 1.6, "HSE06": 1.62, "PBEsol": 1.5}, {"member": "Hhfac", "note": "1s of O in C5HF6O2, bonded to C, and to Si of the surface; counted from free Hhfac's O bonded to C; its sort is unchecked against measurements", "HSE06": 0.48, "PBEsol": 0.46}]}, {"quantity": "C 1s binding energy from the clean face's vacuum level, in eV", "methods_and_checks": ["Plane-wave PAW DFT in VASP 6.6.1, as the difference of total energies with and without a core hole, corrected on a surface for the hole's periodic images. Each functional takes the same structure, which r²SCAN+rVV10 in our DFT code relaxed, mostly from a learned potential's proposal. Each element's binding energies are tied to one measured line, so the functionals' agreement on their size shows little, and it's their changes between members that test them. The runs have a frozen core, and on our test molecules r²SCAN's 2p shifts of Al, Si, P and S were on average 6 to 7% larger than all-electron PySCF's, by up to 0.6 eV, and some metals' were off by as large a share or more. A small shift whose initial- and final-state parts nearly cancel can be off by a larger one. A member with unlike atoms of an element gives the sort that its note names. Unless the quantity names an element, that atom can be of another element from one member to the next, as the one that binds comes first. Outside metals each face has its own zero, its vacuum level, so a change of binding energy between faces includes that of their potentials, and spectra wouldn't show it as it stands. Members can differ in their site and coverage, and their own records have the known errors."], "members": [{"member": "Hacac", "note": "1s of C in C5H7O2, bonded to O and 2 C; its own record has a doubt; its sort is unchecked against measurements. Its energy was slow to settle, probably as electrons drifted into a level that the hole pulls down, so every functional's value may include some or all of that transfer.", "HSE06": 293.89, "PBEsol": 293.49}, {"member": "Hhfac", "note": "1s of C in C5HF6O2, bonded to 3 F and C; the mean of 1 at 298.00 and 1 at 298.45 in r²SCAN; its sort is unchecked against measurements", "r²SCAN": 298.22, "HSE06": 298.5, "PBEsol": 297.98}]}, {"quantity": "shift from the substrate's own line, of a surface atom that the species has changed, in eV", "methods_and_checks": ["Plane-wave PAW DFT in VASP 6.6.1, as the difference of total energies with and without a core hole, corrected on a surface for the hole's periodic images. Each functional takes the same structure, which r²SCAN+rVV10 in our DFT code relaxed, mostly from a learned potential's proposal. Each element's binding energies are tied to one measured line, so the functionals' agreement on their size shows little, and it's their changes between members that test them. The runs have a frozen core, and on our test molecules r²SCAN's 2p shifts of Al, Si, P and S were on average 6 to 7% larger than all-electron PySCF's, by up to 0.6 eV, and some metals' were off by as large a share or more. A small shift whose initial- and final-state parts nearly cancel can be off by a larger one. A member with unlike atoms of an element gives the sort that its note names. Unless the quantity names an element, that atom can be of another element from one member to the next, as the one that binds comes first. Outside metals each face has its own zero, its vacuum level, so a change of binding energy between faces includes that of their potentials, and spectra wouldn't show it as it stands. Members can differ in their site and coverage, and their own records have the known errors."], "members": [{"member": "Hacac", "note": "2p3/2 of surface Si bonded to 3 O, and to 2 O of the species; its sort is unchecked against measurements", "r²SCAN": 0.54, "HSE06": 0.56, "PBEsol": 0.5}, {"member": "Hhfac", "note": "2p3/2 of surface Si bonded to 3 O, and to O of the species; its sort is unchecked against measurements", "r²SCAN": 0.43, "HSE06": 0.44, "PBEsol": 0.41}], "agreement": {"margin": 0.1, "all methods": {"on_each_member's_sign": {"agree": 2, "disagree": 0}, "on_each_pair's_order": {"agree": 0, "disagree": 0, "too_close_to_tell": 1}}, "HSE06 against r²SCAN": {"on_each_member's_sign": {"agree": 2, "disagree": 0}, "on_each_pair's_order": {"agree": 1, "disagree": 0}, "mean_difference": 0.015, "mean_absolute_difference_as_percent_of_the_mean_size": 3.1, "mean_absolute_difference_in_changes_between_members_as_percent_of_their_mean_size": 9.1}, "PBEsol against r²SCAN": {"on_each_member's_sign": {"agree": 2, "disagree": 0}, "on_each_pair's_order": {"agree": 0, "disagree": 0, "too_close_to_tell": 1}, "mean_difference": -0.03, "mean_absolute_difference_as_percent_of_the_mean_size": 6.2, "mean_absolute_difference_in_changes_between_members_as_percent_of_their_mean_size": 18.2}}}]}